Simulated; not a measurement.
{"formula": "B6As", "space_group": "R-3m", "property": "point defect", "of": {"defect": "C on As's site"}, "method": {"name": "HSE06 supercell at one k-point, with the atoms held where r²SCAN left them after a search in PBEsol, and corrected for its size", "program": "VASP 6.6.1, with our DFT code for the band gap and the permittivities, and pydefect 0.10.1 for the correction", "known_error": "Only two deep acceptors' levels were checked, which were 0.06 and 0.13 eV deeper than measured."}, "notes": ["Charges from +1 to −1 were calculated, in a supercell of 112 atoms whose images lie 10.6 Å apart. There, at one mean-value k-point, away from Γ, VASP relaxed six defect structures with PBEsol, and then, with r²SCAN, the best at each charge that the defect held. A relaxation stops, often at its first step in the second functional, once it is predicted to gain under 4 meV more in the first or 8 meV in the second, and that gain is counted. One that runs out of steps may have up to 50 meV left. The size correction (after Kumagai and Oba) uses a static permittivity of 7.5 to 8.2 by axis.", "Only the nearest neighbours are listed, so longer bonds may be left out.", "The remaining notes are on the crystal's structure and ground state.", "The gap in r²SCAN is typically 20 to 30% too narrow, by our tests."], "caution": "Some of these results are doubtful; see the notes after them.", "values": {"host_band_gap_eV": 3.4, "stable_charges": [0, -1], "transition_levels": [{"charges": "0/-1", "above_valence_band_eV": 0.14, "below_conduction_band_eV": 3.26, "kind": "shallow acceptor"}]}, "structure": {"cell": {"a": 6.132, "c": 11.896}, "sites": [["B", "18h", 0.1033, 0.8967, 0.3816], ["B", "18h", 0.1503, 0.8497, 0.5279], ["As", "6c", 0, 0, 0.1004]], "relaxed_in": "r²SCAN", "starting_structure": "a calculated one from the Materials Project"}, "ground_state": {"method": "r²SCAN", "program": "our DFT code", "energy_above_hull_meV_per_atom": 0, "magnetic_order": "none"}, "notes_on_the_results": {"notes": ["VASP then ran HSE06 on two of the defect's structures and on the perfect cell, with the atoms held. Those are the states that were stable in r²SCAN or might become so, and the hybrid hasn't tested any other charge. The valence-band top is the perfect cell's highest level, moved by r²SCAN's step from its k-point to the true top, and the gap of 3.4 eV is HSE06's by our DFT code.", "As the Fermi level rises through the gap, the defect's charge goes from 0 to −1. (0/−1) is shallow: no deeper state of its hole was found, and a hydrogen-like model with a calculated band mass of 0.6 free-electron masses binds it by roughly 0.14 eV. No positive state was found to be stable in the gap.", "Counting from the valence-band top, the study from r²SCAN's energies, in the same gap, has (0/−1) shallow, about 0.14 eV from the valence-band top by a hydrogen-like model.", "At a charge of −1, it has 3 B at 1.74 Å and 1 As at 2.14 Å, where As had 3 B at 2.00 Å and 1 As at 2.39 Å.", "In HSE06 some of the charge is in a band at a charge of 0, so that state is left out.", "These further numbers aren't settled. A state at a charge of 0 isn't counted, since some of the charge is in a band. If it is counted, then by HSE06's own states, at 0 and −1, (0/−1) lies 0.23 eV above the valence-band top. The energy of so spread a hole depends on the cell. At its one k-point, the perfect crystal's highest filled level lies 0.24 eV below the valence-band top, and the hole gains up to 0.13 eV by exchange with itself.", "A shallow level's depth isn't the hybrid's own, since the model takes its mass and permittivity from the study in r²SCAN. HSE06 often makes so wide a gap too narrow, by a few tenths of an eV or, in the widest, by over 2 eV, so levels may lie further from one edge or both than is given, and one just inside the true gap may be missed."]}, "run_times": {"this_property": ["Our DFT code, r²SCAN single point (14 atoms, 80 k-points): 4 s on 4 vCPUs (AMD EPYC 9R14).", "Our DFT code, HSE06 single point with band energies (14 atoms, 80 k-points, bands at 5 k-points): 41 s on 16 vCPUs (AMD EPYC).", "Our DFT code, r²SCAN single point with band energies (14 atoms, 175 k-points, bands at 4 k-points): 8 s on 4 vCPUs (AMD EPYC).", "Our DFT code, r²SCAN DFPT Γ-point phonons, permittivity and Born charges with their ground state (14 atoms, 5×5×5 k-mesh, further k-points of its own for the field's response): 18 s on 16 vCPUs (AMD EPYC).", "pydefect, finite-size charge corrections, 6 runs: 2 s each on 4 vCPUs, summing to 12 s.", "Its runs, timed or not, include those on the perfect crystal, and the semilocal search for the defect's structures."]}}